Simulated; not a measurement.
{"formula": "TmNiGa2", "space_group": "Cmcm", "property": "Bader charges", "method": {"name": "r²SCAN, with Bader's analysis of the density", "program": "our DFT code", "known_error": "In our tests on ten compounds of lanthanides with 4f in the core, our DFT code's charge on the lanthanide was 0.03 to 0.08 e higher than VASP's, and no other element's differed by more."}, "notes": ["A Bader charge is not an oxidation state: in a salt it's usually smaller, and in an alloy it also counts how the atoms share the space.", "Our own script averages the atoms' charges, and gives any maximum of the density on a bond between two like atoms of a non-metal or metalloid to those atoms.", "Electrons between the atoms, as in an electride, count as an atom's unless the density has a maximum there.", "The remaining notes are on the crystal's structure and ground state.", "Tm is calculated as trivalent, with its 4f electrons held in the core, so their moment and levels are left out. Its PAW file is pslibrary's, regenerated with an added f projector that was set by agreement with VASP."], "caution": "The crystal's structure or ground state is in some doubt; see the notes after the results.", "structure": {"cell": {"a": 4.073, "b": 9.854, "c": 6.556}, "sites": [["Tm", "4c", 0, 0.0734, 0.25], ["Ni", "4c", 0, 0.7908, 0.25], ["Ga", "8f", 0, 0.3575, 0.0536]], "relaxed_in": "r²SCAN", "starting_structure": "a calculated one from the Materials Project"}, "values": {"mean_charges_e": {"Tm": 1.55, "Ni": -0.86, "Ga": -0.34}, "mean_basin_volumes_Å3": {"Tm": 15.3, "Ni": 15.7, "Ga": 17.4}}, "ground_state": {"method": "r²SCAN", "program": "our DFT code", "energy_above_hull_meV_per_atom": 0, "magnetic_order_without_4f_moments": "none"}, "notes_on_the_results": {"notes": ["The remaining notes are on the crystal's structure and ground state.", "Learned potentials relaxed some other structures of this formula and put them higher, and DFT didn't calculate them, so one may still be lower."]}, "run_times": {"this_property": ["Our DFT code, r²SCAN single point with Bader charges (8 atoms, 750 k-points): 28 s on 4 vCPUs (AMD EPYC)."]}}